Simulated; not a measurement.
{"formula": "RbNaZn2P2", "space_group": "P-3m1", "property": "point defect", "of": {"defect": "C on P's site"}, "method": {"name": "HSE06 supercell at one k-point, with the atoms held where r²SCAN left them after a search in PBEsol, and corrected for its size", "program": "VASP 6.6.1, with our DFT code for the band gap and the permittivities, and pydefect 0.10.1 for the correction"}, "notes": ["Charges from +1 to −1 were calculated, in a supercell of 54 atoms whose images lie 11.9 Å apart. There, at one mean-value k-point, away from Γ, VASP relaxed nine defect structures with PBEsol, and then, with r²SCAN, the best at each charge that the defect held. A relaxation stops, often at its first step in the second functional, once it is predicted to gain under 4 meV more in the first or 8 meV in the second, and that gain is counted. One that runs out of steps may have up to 50 meV left. The size correction (after Kumagai and Oba) uses a static permittivity of 8.8 to 13.1 by axis.", "Only the nearest neighbours are listed, so longer bonds may be left out.", "The remaining notes are on the crystal's structure and ground state.", "The gap in r²SCAN is typically 20 to 30% too narrow, by our tests."], "values": {"host_band_gap_eV": 1.61, "stable_charges": [0, -1], "transition_levels": [{"charges": "0/-1", "above_valence_band_eV": 0.4, "below_conduction_band_eV": 1.21}]}, "structure": {"cell": {"a": 4.046, "c": 9.678}, "sites": [["Rb", "1a", 0, 0, 0], ["Na", "1b", 0, 0, 0.5], ["Zn", "2d", "1/3", "2/3", 0.2854], ["P", "2d", "1/3", "2/3", 0.7206]], "relaxed_in": "r²SCAN", "starting_structure": "a calculated one from the Open Quantum Materials Database"}, "ground_state": {"method": "r²SCAN", "program": "our DFT code", "energy_above_hull_meV_per_atom": 0, "magnetic_order": "none"}, "notes_on_the_results": {"notes": ["VASP then ran HSE06 on four of the defect's structures and on the perfect cell, with the atoms held. Those are the states that were stable in r²SCAN or might become so, and the hybrid hasn't tested any other charge. The valence-band top is the perfect cell's highest level, moved by r²SCAN's step from its k-point to the true top, and the gap of 1.6 eV is HSE06's by our DFT code.", "As the Fermi level rises through the gap, the defect's charge goes from 0 to −1. (0/−1) lies 0.40 eV above the valence-band top and 1.21 eV below the conduction-band bottom. No positive state was found to be stable in the gap (though the crossing (+1/0) lies only 0.28 eV inside the valence band).", "Counting from the valence-band top, the study from r²SCAN's energies, in the same gap, has (0/−1) at 0.39 eV.", "At a charge of −1, it has 3 Zn at 1.99 Å and 3 Na at 3.07 to 3.11 Å, where P had 3 Zn at 2.34 Å and 3 Na at 3.16 Å. At a charge of 0, with one unpaired electron and 74% of the atoms' spin on one C, it has 3 Zn at 2.07 Å and 3 Na at 3.17 Å, where P had 3 Zn at 2.34 Å and 3 Na at 3.16 Å."], "on_the_method": {"known_error": "Only two deep acceptors' levels were checked, which were 0.06 and 0.13 eV deeper than measured."}}, "run_times": {"this_property": ["Our DFT code, r²SCAN single point (6 atoms, 72 k-points): 6 s on 4 vCPUs (Intel Xeon).", "Our DFT code, HSE06 single point with band energies (6 atoms, 144 k-points, bands at 4 k-points): 75 s on 16 vCPUs (Intel Xeon).", "Our DFT code, r²SCAN single point with band energies (6 atoms, 144 k-points, bands at 4 k-points): 6 s on 4 vCPUs (Intel Xeon).", "Our DFT code, r²SCAN DFPT Γ-point phonons, permittivity and Born charges with their ground state (6 atoms, 243 k-points, 576-point k-mesh for the density and further k-points of its own for the field's response): 56 s on 16 vCPUs (Intel Xeon).", "pydefect, finite-size charge corrections, 17 runs: 1 to 4 s each on 4 vCPUs (AMD EPYC), summing to 43 s.", "Its runs, timed or not, include those on the perfect crystal, and the semilocal search for the defect's structures."]}}